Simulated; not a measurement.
{"capacitor": "A film of tetragonal (P4mm) BaTiO₃ (001), 17 cation planes thick, ending in TiO₂, at the polar bulk's lattice, between Pd(001) electrodes", "model": "It's a periodic stack at 0 K, which starts as one domain with abrupt, coherent interfaces, though the search may move their outermost anions. One slab of the electrode joins the film's top to the next image's bottom, which shorts the capacitor. The cell's area is 15.7 Å², each plane has 1 of the film's cations, and the electrodes are strained onto it. All but three planes at each face of the film move sideways as one, so in its middle the octahedra can't tilt, nor the film polarise in its plane. Each electrode is centred on the fourfold axis of a simple perovskite's cell, and the stack is held to whatever symmetry it has.", "method": "Plane-wave PAW DFT in VASP 6.6.1 at 520 eV, with 6 irreducible k-points, Gaussian smearing of 0.15 eV and no spin. For each face the learned potential PET-MAD proposed structures, from the registries that keep a simple perovskite's fourfold axis, at one orientation of the electrode. The whole stack's atoms and its third cell vector were then relaxed in r²SCAN+rVV10, with PET-MAD proposing the steps. Every other method is a single point on that structure. A barrier is the distance from the Fermi level to the film's band edge, extrapolated to its outermost cations along the straight line of the electrostatic potential at its middle's atoms, whose slope is the field. In a polar (001) fluorite that line is fitted with a tail from each face, which falls to 31% a plane, so its field is the one that the middle would have without the faces' distortions. r²SCAN+rVV10's edges are those of a crystal that repeats the film's middle, on a Γ-centred mesh and without spin–orbit coupling. Each other method's edges are those, moved by its difference from r²SCAN+rVV10 in the bulk. r²SCAN+rVV10, PBEsol, LDA and RPBE, whose gaps are too small, are each self-consistent in the whole stack, as is TASK, whose gap is wider. The values with HSE06's edges keep r²SCAN+rVV10's potential and Fermi level in the stack. Here HSE06 is also self-consistent in the whole stack, electrode included, on a coarser mesh of 3 irreducible k-points, of 4×4, with its exact exchange on 2×2. Its difference from r²SCAN+rVV10 on that mesh is added to r²SCAN+rVV10's values on the usual one. A hybrid isn't reliable in metals, so neither HSE06 value is a reference for the other. As a second code, Quantum ESPRESSO 7.5 repeats PBEsol on the same structure and k-points, with PseudoDojo's norm-conserving pseudopotentials at 84 Ry.", "known_errors": "These ideal interfaces miss our marks against measured ones, which are rough, oxidised and full of defects. Our 52 barriers with HSE06's edges are a mean of 0.6 eV (28%) off, counting three that we couldn't calculate as wholly wrong, and their changes between electrodes 0.47 eV (94%), with 71% of signs right. In GaN the Fermi level always came out too near the valence band, by up to 1.2 eV. In our own tests, HSE06 in the whole stack differed from its edges alone by a mean of 0.15 eV, and by up to 0.7 (25%). An electrode twice as thick moved two stacks' barriers by up to 0.07 eV (3%), and Quantum ESPRESSO matched VASP's PBEsol barriers to a mean of 0.01 eV (under 1%). Faces of nearly the same energy can have very different barriers, and the search can miss a lower one. Between HfO₂, Hf₀.₅Zr₀.₅O₂ and ZrO₂ on one electrode, beyond the usual shift between those films, 30% of the barriers differed by over 0.25 eV (14% of their mean), and the worst by 2.5 eV, which can reverse the change on switching. So such a difference may come from the face that was found, and not from the film or electrode.", "numerical_checks": "The relaxation took 6 DFT points, and left a largest force of 0.017 eV/Å. A single point with spin ended with moments of up to 0.44 µB, on Pd, and an energy 0.192 eV a cell lower. A finer k-mesh moves PBEsol's barriers by up to 0.076 eV (4.2% of its gap), and the voltage across the film from -0.549 to -0.477 V (by 13%). Spin moves r²SCAN+rVV10's barriers by up to 0.011 eV (0.5% of its gap), and the voltage across the film from -0.651 to -0.652 V (by 0%).", "doubts": ["Some of these results are doubtful; see the notes after them."], "the_film's_bulk": {"lattice": "stress-free", "atoms_in_its_cell": 5, "that_cell's_r²SCAN+rVV10_edges_A": [3.965, 3.965, 4.061], "angles_deg": [90.0, 90.0, 90.0], "gaps_eV": {"r²SCAN+rVV10": 2.23, "PBEsol": 1.83, "LDA": 1.78, "RPBE": 1.91, "TASK": 2.62, "HSE06": 3.33}, "the_polar_phase's_r²SCAN+rVV10_polarisation_across_the_film_uC_per_cm2": 34.4, "its_PBEsol_optical_permittivity": 5.65}, "the_electrodes": {"crystal": "fcc Pd", "face": "Pd(001)", "r²SCAN+rVV10_bulk_a_b_c_A": [3.899, 3.899, 3.899], "principal_strains_to_fit_the_film_percent": [1.7, 1.7], "atomic_planes": 5, "atoms_in_its_first_plane": {"Pd": 2}}, "outcome_polarised_upwards": "It stays polar, with 76% of the bulk's polarisation across its middle.", "barriers_on_the_coarser_mesh_eV": {"r²SCAN+rVV10": {"for_electrons": [0.36, -0.39]}, "HSE06": {"for_electrons": [0.71, -0.46]}}, "notes_on_the_results": {"doubts": ["In this stack, in r²SCAN+rVV10 a band edge at a face is past the Fermi level, so carriers have spilled into the film. ", "The whole stack's exact exchange is on a halved mesh. "]}, "run_times": ["search for an interface's structure with the learned potential PET-MAD, 2 runs (28 atoms): 23 to 24 s each on 8 vCPUs (AMD EPYC).", "first relaxation of a capacitor with the learned potential PET-MAD (53 atoms): 10 s on 8 vCPUs (Intel Xeon).", "PBEsol single points of a capacitor, and of a crystal that repeats its film's middle, in Quantum ESPRESSO (53 atoms): 1,098 s on 32 vCPUs (AMD EPYC)."]}